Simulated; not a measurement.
{"formula": "C7H4F2O2", "space_group": "P2_1/c", "property": "electric field gradients and quadrupole couplings", "method": {"name": "r²SCAN+rVV10", "program": "dft", "known_error": "In our tests on 74 crystals, 83 quadrupole couplings of various elements lay typically 10% from the measured ones, and within 25% four times in five, though small ones can be far off."}, "notes": ["The gradients are for atoms at rest. Vzz is the tensor's principal value of largest size. A coupling is the size of eQVzz/h, for the isotope's tabulated quadrupole moment Q (Stone, IAEA, INDC(NDS)-0833, 2021). A site's number counts its element's sites in the structure's order.", "Our tests had no ²H. Where water or a CH₃, NH₃ or NH₄ group turns, a measured coupling is an average, and can be far smaller.", "The remaining notes are on the crystal's structure and ground state.", "In a crystal of molecules, the gap in r²SCAN+rVV10 was typically 35 to 45% narrower than by G₀W₀ in our tests."], "caution": "Some of these results are doubtful; see the notes after them.", "structure": {"cell": {"a": 3.567, "b": 6.325, "c": 26.256, "beta": 89.35}, "sites": [["C", "4e", 0.0786, 0.1664, 0.1274], ["C", "4e", 0.1547, 0.1116, 0.1776], ["C", "4e", 0.1545, 0.0254, 0.0884], ["C", "4e", 0.307, 0.5846, 0.6874], ["C", "4e", 0.3092, 0.6741, 0.5982], ["C", "4e", 0.3851, 0.7274, 0.6486], ["C", "4e", 0.3956, 0.6808, 0.0557], ["H", "4e", 0.0431, 0.6812, 0.8809], ["H", "4e", 0.099, 0.2184, 0.2089], ["H", "4e", 0.0968, 0.0671, 0.0493], ["H", "4e", 0.3441, 0.6391, 0.9838], ["O", "4e", 0.272, 0.745, 0.0114], ["O", "4e", 0.4281, 0.0147, 0.4387], ["F", "4e", 0.3887, 0.6415, 0.7353], ["F", "4e", 0.4667, 0.087, 0.3382]], "relaxed_in": "r²SCAN+rVV10", "starting_structure": "a measured one from the Crystallography Open Database"}, "values": {"sites": {"C1": {"Vzz_1e21_V_per_m2": 3.0, "asymmetry": 0.2}, "C2": {"Vzz_1e21_V_per_m2": 2.9, "asymmetry": 0.29}, "C3": {"Vzz_1e21_V_per_m2": 3.11, "asymmetry": 0.34}, "C4": {"Vzz_1e21_V_per_m2": 4.21, "asymmetry": 0.82}, "C5": {"Vzz_1e21_V_per_m2": -1.31, "asymmetry": 0.91}, "C6": {"Vzz_1e21_V_per_m2": 3.88, "asymmetry": 0.93}, "C7": {"Vzz_1e21_V_per_m2": 3.55, "asymmetry": 0.79}, "H1": {"Vzz_1e21_V_per_m2": 2.83, "asymmetry": 0.07, "isotope": "2H", "quadrupole_coupling_size_MHz": 0.196, "highest_NQR_line_MHz": 0.15}, "H2": {"Vzz_1e21_V_per_m2": 2.86, "asymmetry": 0.06, "isotope": "2H", "quadrupole_coupling_size_MHz": 0.198, "highest_NQR_line_MHz": 0.151}, "H3": {"Vzz_1e21_V_per_m2": 2.83, "asymmetry": 0.06, "isotope": "2H", "quadrupole_coupling_size_MHz": 0.196, "highest_NQR_line_MHz": 0.15}, "H4": {"Vzz_1e21_V_per_m2": 2.17, "asymmetry": 0.18, "isotope": "2H", "quadrupole_coupling_size_MHz": 0.15, "highest_NQR_line_MHz": 0.119}, "O1": {"Vzz_1e21_V_per_m2": 12.6, "asymmetry": 0.15, "Vzz_axis": "at 46° to the line to its nearest atom, an H", "isotope": "17O", "quadrupole_coupling_size_MHz": 7.78, "highest_NQR_line_MHz": 2.32}, "O2": {"Vzz_1e21_V_per_m2": -13.3, "asymmetry": 0.39, "Vzz_axis": "at 86° to its shortest bond (to C)", "isotope": "17O", "quadrupole_coupling_size_MHz": 8.22, "highest_NQR_line_MHz": 2.4}, "F1": {"Vzz_1e21_V_per_m2": 28.0, "asymmetry": 0.17}, "F2": {"Vzz_1e21_V_per_m2": 28.3, "asymmetry": 0.23}}}, "ground_state": {"method": "r²SCAN+rVV10", "program": "dft", "energy_above_hull_meV_per_atom": 263, "magnetic_order": "none"}, "notes_on_the_results": {"notes": ["By Löwdin's projections, O1's p orbital along the axis of Vzz holds 1.37 electrons, and the two across it 1.73 each on average; O2's p orbital along the axis of Vzz holds 1.80 electrons, and the two across it 1.49 each on average. These counts move charge from anions to cations, so they compare only between sites with like neighbours, and to about 0.03 electron. In our tests such counts followed large changes of a gradient, but not always those of about 10%.", "Where the asymmetry is near 1, Vzz's sign and axis say little.", "The remaining notes are on the crystal's structure and ground state.", "Its volume ends 9% smaller than in the measured structure from which it began. The calculation leaves out thermal and zero-point expansion."]}, "run_times": {"this_property": ["r²SCAN+rVV10 single point with electric field gradients (60 atoms, 64 k-points): 16 s on 16 vCPUs (AMD EPYC).", "r²SCAN+rVV10 single point (60 atoms, 64 k-points): 30 s on 16 vCPUs (AMD EPYC).", "Together these used 12 vCPU-minutes."]}}